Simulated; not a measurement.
{"formula": "Ba8AgAu3", "space_group": "R-3m", "property": "Bader charges", "method": {"name": "r²SCAN+rVV10, with Bader's analysis of the density", "program": "our DFT code", "known_error": "In our tests on over 100 crystals, our DFT code's and VASP's mean charges of an element differed by 0.01 e in the median, and by about 0.3 e at most, in perchlorates, where our DFT code's match a calculation with all the electrons."}, "notes": ["A Bader charge is not an oxidation state: in a salt it's usually smaller, and in an alloy it also counts how the atoms share the space.", "Our own script averages the atoms' charges, and gives any maximum of the density on a bond between two like atoms of a non-metal or metalloid to those atoms.", "Electrons between the atoms, as in an electride, count as an atom's unless the density has a maximum there.", "The values leave out spin–orbit coupling."], "caution": "The crystal's structure or ground state is in some doubt; see the notes after the results.", "values": {"mean_charges_e": {"Ba": 0.81, "Ag": -1.49, "Au": -1.67}, "mean_basin_volumes_Å3": {"Ba": 47.4, "Ag": 49.5, "Au": 48.9}, "electrons_outside_the_atoms_per_formula_unit": 0.02}, "structure": {"cell": {"a": 9.475, "c": 22.222}, "sites": [["Ba", "6c", 0, 0, 0.253], ["Ba", "18h", 0.1636, 0.8364, 0.5861], ["Ag", "3a", 0, 0, 0], ["Au", "9e", 0.5, 0, 0]], "relaxed_in": "r²SCAN+rVV10", "starting_structure": "a calculated one from the Alexandria database"}, "ground_state": {"method": "r²SCAN+rVV10", "program": "our DFT code", "energy_above_hull_meV_per_atom": 33, "magnetic_order": "ferromagnetic", "kind_of_order_is_decided_in_this_method": false}, "notes_on_the_results": {"notes": ["The density has maxima away from the nuclei, whose 0.02 electrons per formula unit belong to no atom.", "The remaining notes are on the crystal's structure and ground state.", "The magnetic order is undecided, since a rougher run with opposed spins, which are slight within the atomic spheres, ended near or below parallel spins and wasn't followed up. DFT often gives a metal weak moments that the real one lacks, so this one's may not be real."]}, "run_times": {"this_property": ["Our DFT code, r²SCAN+rVV10 single point with Bader charges (12 atoms, 196 k-points, spin-polarised): 2.1 min on 16 vCPUs (AMD EPYC)."]}}